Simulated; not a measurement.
{"formula": "Ca8ZnSn2", "space_group": "C2/m", "property": "magnetic ground state among collinear orders", "method": {"name": "r²SCAN", "program": "dft", "known_error": "On metals with no moment on V to Ni or in an f shell in our tests, it told rightly whether a magnet has a net moment or is an antiferromagnet in 4 of 7, gave moments to 7 of 18 that have no magnetic order, and made weak magnets' moments several times too large. Its competing phases and elements may have used any of our builds. Put on one zero, their energies agreed within 0.13 meV per atom in nine of ten, but about one magnetic run in fifty ended in another state."}, "notes": ["The moments are spins alone, and a site's is that within a sphere whose radius is about 0.4 of its atom's shortest bond.", "A label such as Ca1 counts that element's sites, in the structure's order.", "The values with spin–orbit coupling rest on a further run, with no atom moved and the spins started along c. All the others leave it out.", "The polarisation is averaged over about 0.1 eV.", "r²SCAN can give a metal moments that are too large, or that the real one lacks, and can choose the wrong order."], "caution": "Some of these results are doubtful; see the notes after them.", "values": {"magnetic_order": "ferromagnetic", "kind_of_order_is_decided_in_this_method": false, "net_moment_μB_per_formula_unit": 1.09, "magnetisation_T": 0.035, "site_moments_μB": {"Ca1": 0.06, "Ca2": 0.03, "Ca3": 0.07, "Zn": -0.11}, "spin_polarisation_at_fermi_level_percent": 35, "with_spin_orbit": {"net_spin_moment_μB_per_formula_unit": 1.1}, "without_it_on_the_same_k_points": {"net_spin_moment_μB_per_formula_unit": 1.1}, "list_of_orders": [{"order": "spins opposed in all of the Zn–Zn pairs at 7.32 Å and none at 10.03 Å", "energy_meV_per_magnetic_atom": -1.8}, {"order": "parallel spins", "energy_meV_per_magnetic_atom": 0}, {"order": "spins opposed in all of the Zn–Zn pairs at 7.32 Å and all at 10.03 Å", "energy_meV_per_magnetic_atom": 2.5}, {"order": "no moments", "energy_meV_per_magnetic_atom": 42}]}, "structure": {"cell": {"a": 19.348, "b": 5.286, "c": 7.322, "beta": 106.78}, "sites": [["Ca", "4i", 0.0942, 0, 0.4378], ["Ca", "4i", 0.1559, 0, 0.9535], ["Ca", "4i", 0.2927, 0, 0.7035], ["Ca", "4i", 0.4728, 0, 0.2099], ["Zn", "2a", 0, 0, 0], ["Sn", "4i", 0.3124, 0, 0.2864]], "relaxed_in": "r²SCAN", "starting_structure": "a calculated one from the Alexandria database"}, "ground_state": {"method": "r²SCAN", "program": "dft", "energy_above_hull_meV_per_atom": 42}, "notes_on_the_results": {"notes": ["By their coarse meshes of k-points, the list's energies can be several meV off.", "The magnetic order is undecided, since the lowest states are too close to rank with confidence. One of them has opposed spins and no net moment, and the values are for another.", "No state is clearly lower than this one, of those found from seven collinear starts. The list's distances and energies, per Zn, are from rougher runs with fewer k-points, on the structure relaxed from parallel spins. With the two compared states relaxed and with the full k-points, the best other state lies 1.2 meV per Zn higher. Most of the moment lies outside the spheres of the atoms that count as magnetic, so these energies aren't couplings between those atoms' spins. One rougher run, whose opposed spins are slight within the atomic spheres, ended 0.6 meV per Zn above parallel spins, and isn't counted among the other states."]}}